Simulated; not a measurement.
{"formula": "BaEr2ZnO5", "space_group": "Pnma", "property": "the electronic and static permittivities, Born charges and optical vibrations at Γ", "method": {"name": "the dielectric response, starting from the crystal as relaxed in B3LYP", "program": "our DFT code", "run_in": "B3LYP", "by_quantity": ["birefringence: B3LYP, of the electrons alone, at long wavelengths; in size", "refractive index: B3LYP, of the electrons alone, at long wavelengths"], "in_general": "Perturbation theory gives the electronic permittivity and, except in most magnets, the Born charges. Where it can't take the ground state's functional, another stands in. Harmonic vibrations give the ions' part. Against measurements, r²SCAN's electronic permittivity was typically 5% off (HSE06's 2%), at worst 31% high or 66% low, and the top frequency 3%. Across 120 crystals, r²SCAN's static permittivity was typically 4% off below 20, and 21% above. Our DFT code gives the electrons' response and force constants. A repeat uses VASP. Our own scripts take slopes where runs give only forces or Berry phases, impose symmetry and sum rules, find the modes, and apply Gonze and Lee's formulas.", "caveats": ["Our DFT code calculated the response to a field and the vibrations at Γ by perturbation theory in B3LYP, for the relaxed crystal. The force constants come from a coarser k-mesh than usual, and are corrected by the change that r²SCAN shows between the two. The field's k-mesh was a little too coarse. So the response is corrected by two thirds of the change that r²SCAN shows from that mesh to a converged one, since HSE06's electronic permittivity changed by about that share in our tests.", "Our PAW files hold the 4f electrons of Er in the core, as those of a trivalent ion, so its 4f moments and levels are left out unless a method treats that shell by name."]}, "values": {"electronic_permittivity": 3.94, "static_permittivity": 20.8, "refractive_index": 1.985, "birefringence": 0.016, "lowest_optical_vibration_at_Γ_in_cm⁻¹": 47, "highest_vibration_at_Γ_without_the_longitudinal_shift_in_cm⁻¹": 601, "highest_vibration_at_Γ_with_the_longitudinal_shift_in_cm⁻¹": 601}, "structure": {"cell": {"a": 12.348, "b": 5.717, "c": 7.107}, "sites": [["Ba", "4c", 0.1023, 0.25, 0.0781], ["Er", "4c", 0.2082, 0.25, 0.6184], ["Er", "4c", 0.4259, 0.25, 0.8988], ["Zn", "4c", 0.3509, 0.25, 0.3087], ["O", "4c", 0.3995, 0.25, 0.5755], ["O", "8d", 0.067, 0.5011, 0.6607], ["O", "8d", 0.2249, 0.0002, 0.358]], "relaxed_in": "B3LYP", "starting_structure": "a measured one from the Crystallography Open Database"}, "notes_on_the_results": {"notes": ["Our DFT code calculated the response to a field and the vibrations at Γ by perturbation theory in B3LYP, for the relaxed crystal. The force constants come from a coarser k-mesh than usual, and are corrected by the change that r²SCAN shows between the two. The field's k-mesh was a little too coarse. So the response is corrected by two thirds of the change that r²SCAN shows from that mesh to a converged one, since HSE06's electronic permittivity changed by about that share in our tests. Uncorrected, its mean is 3.90.", "Electronic permittivity ε∞, with the ions held: 3.96 along a, 3.95 along b and 3.90 along c, with a mean of 3.94. Well below the gap and above the vibrations, the mean gives a refractive index of 1.985, and the birefringence is 0.016.", "Born charges in e, as means over directions, with their range over an element's sites: Ba +2.74, Er +3.64 to +3.77, Zn +2.12, O −2.48 to −2.42.", "Static permittivity, with the ions free and the cell held: 19.5 along a, 23.0 along b and 20.0 along c, with a mean of 20.8. Of the 16.9 that the ions add to the mean, 2.34 comes from the vibration at 203 cm⁻¹ (kinetic energy 84% O and 16% Zn), 2.26 from that at 263 cm⁻¹ (75% O, 14% Er and 11% Zn) and 1.74 from that at 278 cm⁻¹ (75% O and 22% Zn). The lowest vibration that adds 0.1 or more is at 66 cm⁻¹ (67% Ba and 28% Er), and adds 0.28. The polar vibrations' mean frequency, weighted by what each adds and taken over inverse squares, is 151 cm⁻¹.", "Optical vibrations at Γ, without the longitudinal shift, run from 47 to 601 cm⁻¹, and number 105. The lowest one's kinetic energy is 53% Er, 21% O and 19% Ba, and the highest one's 99% O. With the field that a long polar wave brings, the polar vibrations reach 599 cm⁻¹ at most, so the highest frequency is still the 601 of one that isn't polar."]}, "run_times": {"this_calculation": ["Our DFT code, B3LYP DFPT Γ-point phonons with their ground state (36 atoms, 8 k-points): 36 min on 32 vCPUs (Intel Xeon).", "Our DFT code, r²SCAN DFPT Γ-point phonons with their ground state, 2 runs (36 atoms): 4.9 min (8 k-points) and 22 min (16 k-points) on 16 vCPUs.", "Our DFT code, B3LYP single point (36 atoms, 6 k-points): 3.4 min on 16 vCPUs (Intel Xeon).", "Our DFT code, B3LYP DFPT permittivity and Born charges with their ground state (36 atoms, 6 k-points): 7.0 min on 16 vCPUs (AMD EPYC).", "Our DFT code, r²SCAN DFPT permittivity and Born charges with their ground state, 2 runs (36 atoms): 84 s (6 k-points) and 7.6 min (16 k-points, 72-point k-mesh for the field's response in a reduced basis) on 16 vCPUs (Intel Xeon).", "Together these used 31 vCPU-hours."]}}